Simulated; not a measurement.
{"formula": "RbK3O2", "space_group": "P-4m2", "property": "spin–orbit splittings at the band edges", "method": {"name": "r²SCAN with spin–orbit coupling", "program": "dft", "known_error": "In our tests on 11 semiconductors with no atom heavier than tellurium, r²SCAN's split-off energies were typically 5% under the measured ones (in Carrier and Wei, arXiv:cond-mat/0403409), while its gaps are usually too narrow, and its spin splittings have had only one test against measurement (Sakano et al., arXiv:1205.3005)."}, "notes": ["The bands, and so the gap, were made self-consistent with spin–orbit coupling, with no atom moved.", "The remaining notes are on the crystal's structure and ground state.", "The gap in r²SCAN is typically 20 to 30% too narrow, by our tests."], "structure": {"cell": {"a": 4.574, "c": 6.468}, "sites": [["Rb", "1a", 0, 0, 0], ["K", "1b", 0.5, 0.5, 0], ["K", "1c", 0.5, 0.5, 0.5], ["K", "1d", 0, 0, 0.5], ["O", "2g", 0, 0.5, 0.257]], "relaxed_in": "r²SCAN", "starting_structure": "a calculated one from the Open Quantum Materials Database"}, "values": {"r²SCAN_gap_without_the_coupling_eV": 2.03, "r²SCAN_gap_with_the_coupling_eV": 2.03, "valence_top_at": "M", "conduction_bottom_at": "Γ", "valence_spin_splitting_meV": 0, "valence_spin_splitting_coefficient_α_eV_Å": "under 0.05", "conduction_spin_splitting_meV": 0, "conduction_spin_splitting_coefficient_α_eV_Å": "under 0.05"}, "ground_state": {"method": "r²SCAN", "program": "dft", "energy_above_hull_meV_per_atom": 9, "magnetic_order": "none"}, "notes_on_the_results": {"notes": ["Without the coupling, neither edge is a threefold level that lies clear of the other bands, so no split-off energy is given.", "Spins at the valence edge: the band's two branches lie within 1 meV of each other. Near M they have no splitting that is linear in k, or one with a coefficient under 0.05 eV Å. The fit gives about 0.020, which is too small to be resolved here.", "Spins at the conduction edge: the band's two branches lie within 1 meV of each other. Near Γ they have no splitting that is linear in k, or one with a coefficient under 0.05 eV Å."]}, "run_times": {"this_property": ["r²SCAN+SOC single point with band energies (6 atoms, 64 k-points, with a search for the band edges over many further k-points): 13 s on 16 vCPUs (Intel Xeon)."]}}